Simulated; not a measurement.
{"formula": "La4RuZn", "space_group": "C2/c", "property": "orbital make-up of the electronic states", "method": {"name": "r²SCAN, with Löwdin's projections of the states", "program": "our DFT code", "known_error": "In our tests on 61 crystals, our DFT code and VASP agreed within 0.05 eV on a centre and 1 point on a share nine times in ten, but another choice of orbitals often changes a share by 10 to 60% of itself, and typically moves a centre by 0.1 eV, or by 0.3 for an early metal's d and 0.7 for a metal's p."}, "notes": ["Our DFT code projects the states on free atoms' orbitals, made orthogonal by Löwdin's method, and our own script averages over energy, so counts and shares are approximate.", "A shell's centre is the mean energy of the middle 80% of its filled states, over all its element's atoms, and its marks are the means around their 10% and 90% points. Its count includes its share of the bonds, so a formally empty shell has one too.", "In our tests against measurement (in arXiv:1505.05245 and arXiv:2007.11150), r²SCAN put the d states of Zn and Cd 1.6 to 3.2 eV too high.", "Energies are from the Fermi level, and states are counted down to −12 eV, or −17 for La 5d and Zn 3d. A shell may have gaps between its marks, so its centre is a mean and needn't be a level. Weight in a distant band can pull a mark far out, and the centre too.", "Densities of states are of both spins, and are converged to about 5%, except beside narrow peaks and in dips. Those at the Fermi level are averaged over about 0.1 eV, so beside a steep edge they take in its tail.", "The rest of the states lies in shells that aren't named, such as most elements' outer s, or in no orbital, as between the atoms. Most metals' empty p shells aren't projected on, so their neighbours' counts and shares take in part of that weight.", "The d shell of La is wide enough to take in part of the neighbours' states, so its weight in the filled states and at the Fermi level can be too high.", "The f shell of La is empty in the free atom, so its count is mixed in from other states, and its weight in the filled states and at the Fermi level depends much on the projection."], "structure": {"cell": {"a": 9.259, "b": 14.442, "c": 7.207, "beta": 127.37}, "sites": [["La", "8f", 0.177, 0.2327, 0.186], ["La", "8f", 0.2351, 0.0193, 0.7725], ["Ru", "4e", 0, 0.1172, 0.25], ["Zn", "4e", 0, 0.6241, 0.25]], "relaxed_in": "r²SCAN", "starting_structure": "a calculated one from the Alexandria database"}, "values": {"filled_shells": {"La 5d": {"electrons_per_atom": 2.3, "centre_eV": -1.44, "lower_mark_eV": -3.3, "upper_mark_eV": -0.2}, "La 4f": {"electrons_per_atom": 0.2, "centre_eV": -1.55, "lower_mark_eV": -3.0, "upper_mark_eV": -0.2}, "Ru 4d": {"electrons_per_atom": 7.3, "centre_eV": -2.36, "lower_mark_eV": -2.9, "upper_mark_eV": -1.5}, "Zn 3d": {"electrons_per_atom": 9.9, "centre_eV": -7.16, "lower_mark_eV": -7.2, "upper_mark_eV": -7.1}}, "states_at_the_fermi_level_per_eV_per_atom": 1.08, "mean_states_per_eV_per_atom_in_ranges_from_the_fermi_level": {"−1.5 to 0 eV": 0.87, "−0.3 to 0 eV": 1.01, "0 to 0.3 eV": 1.14, "0 to 1.5 eV": 1.27}, "shares_at_the_fermi_level_percent": {"La 5d": 72, "La 4f": 6, "Ru 4d": 4, "the rest": 17}, "states_at_the_fermi_level_per_eV_per_atom_of_its_element": {"La 5d": 1.17, "La 4f": 0.1, "Ru 4d": 0.25, "Zn 3d": 0.021}}, "ground_state": {"method": "r²SCAN", "program": "our DFT code", "energy_above_hull_meV_per_atom": 86, "magnetic_order": "none"}, "notes_on_the_results": {"notes": ["Within 1.5 eV of the Fermi level the density of states, per eV and atom and averaged over about 0.1 eV, is highest (1.83) at the upper end of that range. Within 1.5 eV of the Fermi level it is lowest (0.59) at the lower end of that range.", "The remaining notes are on the crystal's structure and ground state.", "Another structure of this formula, one built by analogy with a form of La₄MgRu, in space group F-43m, lies 64 meV per atom below the crystal."]}, "run_times": {"this_property": ["Our DFT code, r²SCAN single point with density of states (12 atoms, 6×6×6 k-mesh, 11×11×11 k-mesh for the density of states): 2.2 min on 16 vCPUs (Intel Xeon)."]}}